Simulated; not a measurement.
{"formula": "RbBi2", "space_group": "Fd-3m", "property": "relaxed structure and ground state", "method": {"name": "BEEF-vdW", "program": "VASP 6.6.1", "in_general": "The crystal is relaxed with density functional theory in VASP, a plane-wave PAW code, using BEEF-vdW, a nonlocal van der Waals functional that was trained on molecules, solids and surfaces, with spin. DFT starts from a learned potential's guess (PET-MAD or PET-OMat) where that lies near the starting structure, and from the starting structure too where the guess goes far. A few collinear magnetic orders are tried wherever a moment survives, and the relaxation keeps the starting symmetry unless such an order lowers it. All this is at 0 K, for perfectly ordered crystals, without zero-point energy, spin–orbit coupling or a Hubbard U. VASP gives the energies, forces and stresses, and our own optimiser moves the atoms and the cell, with the stress corrected for the finite cutoff."}, "values": {"volume_Å3_per_atom": 39.64, "density_g_per_cm3": 7.03, "formation_energy_eV_per_atom": -0.309, "band_gap_eV": 0.0, "magnetic_order": "none"}, "structure": {"origin_choice": 2, "cell": {"a": 9.835}, "sites": [["Rb", "8a", 0.125, 0.125, 0.125], ["Bi", "16d", 0.5, 0.5, 0.5]], "relaxed_in": "BEEF-vdW", "starting_structure": "a calculated one from the Materials Project", "before_relaxation": {"space_group": "Fd-3m", "origin_choice": 2, "cell": {"a": 9.603}, "sites": [["Rb", "8a", 0.125, 0.125, 0.125], ["Bi", "16d", 0.5, 0.5, 0.5]]}}, "notes_on_the_results": {"notes": ["Relaxed RbBi₂: space group Fd-3m, 6 atoms in the primitive cell, 39.64 Å³ per atom, 7.03 g/cm³", "Neighbours: Rb has 12 Bi at 4.08 Å and 4 Rb at 4.26 Å. Bi has 6 Bi at 3.48 Å and 6 Rb at 4.08 Å.", "Formation energy: −0.309 eV per atom, from bcc Rb (space group Im-3m) and rhombohedral Bi (space group R-3m).", "The final k-mesh (8×8×8) was chosen by PBEsol single points in another DFT code, our DFT code, as the coarsest of those tried that came within 3 meV per atom and 0.03 GPa of a run with 24,389 points. A metal's energy can swing from one mesh to the next, so the next finer ones needn't come as near.", "Magnetism: no moments survive from a start with parallel spins.", "Band gap (BEEF-vdW): none, so it is a metal. The density of states at the Fermi level, averaged over about 0.1 eV, is 0.46 per eV per atom. It comes from the bands on a denser k-mesh, of about 3,000 points, which leaves it uncertain by about 5%."]}, "run_times": {"this_calculation": ["The learned potential PET-OMat, finite-difference Hessian to precondition DFT's relaxation, 2 runs (6 atoms): 8 to 9 s each on 4 vCPUs (AMD EPYC).", "Our DFT code, PBEsol single point, 5 runs (6 atoms): from 2 s (6×6×6 k-mesh) to 85 s (29×29×29 k-mesh) on 4 vCPUs (Intel Xeon), summing to 1.7 min."]}}